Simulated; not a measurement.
{"formula": "Ca2MnPt3Ge4", "space_group": "P-4m2", "property": "surface energy and work function", "of": {"face": "(1 0 0)", "terminations": ["CaMnPtGe2, with CaPt2Ge2 at 2.12 Å beneath it as cut", "CaPt2Ge2, with CaMnPtGe2 at 2.12 Å beneath it as cut"]}, "method": {"name": "r²SCAN on a slab", "program": "dft", "known_error": "In our r²SCAN tests on four faces of Fe and Ni, work functions were 0.25 to 1.0 eV too low, and Fe's mean surface energy matched measurement; other magnets' are untested."}, "notes": ["The slab was started in the crystal's magnetic order, and no other was tried at the face.", "The surface stress is rough: in our test on one face of a metal, it went from 0.8 to 1.9 N/m with the mesh and the thickness.", "The moments are sizes, for each element's outermost atoms, however deep those lie. Each is within a sphere whose radius is about 0.4 of its atom's shortest bond, so a change in that bond at the face changes the value by that alone.", "The cut breaks 13.5 Ca–Ge (3.23 to 3.36 Å), 11.3 Ca–Pt (3.26 to 3.37 Å), 6.8 Pt–Ge (2.50 to 2.55 Å), 4.5 Mn–Pt (3.00 Å), 2.3 Ca–Mn (3.37 Å) and 2.3 Mn–Ge (2.55 Å) bonds per nm², for the two new faces together.", "The slab's two sides differ, so its energy and stress are their means, and any pair of numbers is in the order of the terminations.", "The slab is bare and stoichiometric. A learned potential (PET-OMat) chose its cut and starting positions, from which r²SCAN relaxed it, with its middle held. A reconstruction may have been missed, and no other thickness was tried.", "The values leave out spin–orbit coupling.", "The remaining notes are on the crystal's structure and ground state.", "r²SCAN can give a metal moments that are too large, or that the real one lacks, and can choose the wrong order."], "caution": "The crystal's structure or ground state is in some doubt; see the notes after the results.", "structure": {"cell": {"a": 4.236, "c": 10.479}, "sites": [["Ca", "2g", 0, 0.5, 0.2508], ["Mn", "1a", 0, 0, 0], ["Pt", "1b", 0.5, 0.5, 0], ["Pt", "2g", 0, 0.5, 0.6273], ["Ge", "1c", 0.5, 0.5, 0.5], ["Ge", "1d", 0, 0, 0.5], ["Ge", "2g", 0, 0.5, 0.8646]], "relaxed_in": "r²SCAN", "starting_structure": "a calculated one from the Alexandria database", "slab": {"atoms": 30, "thickness_A": 12.7, "surface_cell": {"a": 4.24, "b": 10.48, "gamma": 90.0}}}, "values": {"mean_surface_energy_J_per_m2": 1.03, "work_function_eV": [3.99, 4.07], "mean_tensile_surface_stress_averaged_over_directions_N_per_m": 1.3, "outer_atoms_move_out_from_slab_middle_A": [{"Ca": -0.24, "Mn": -0.34, "Pt": 0.04, "Ge": {"least": -0.06, "greatest": 0.27}}, {"Ca": -0.22, "Pt": {"least": -0.48, "greatest": 0.0}, "Ge": 0.22}], "moment_within_spheres_of_topmost_atoms_μB": [{"Mn": 3.8}, {"Mn": 3.71}], "their_moment_within_spheres_in_the_crystal_μB": [{"Mn": 3.72}, {"Mn": 3.72}]}, "ground_state": {"method": "r²SCAN", "program": "dft", "energy_above_hull_meV_per_atom": 20, "magnetic_order": "ferromagnetic", "kind_of_order_is_decided_in_this_method": false}, "notes_on_the_results": {"notes": ["The remaining notes are on the crystal's structure and ground state.", "The magnetic order is undecided, since the lowest states are too close to rank with confidence."]}, "run_times": {"this_property": ["The learned potential PET-OMat, first guess at the structure, which DFT may not use (10 atoms): 9 s on 4 vCPUs (AMD EPYC).", "The learned potential PET-OMat, screening and relaxations of candidate slabs, 3 runs (at most 96 atoms): from 28 s (1 face) to 2.1 min (13 faces) on 16 vCPUs (Intel Xeon), summing to 3.1 min.", "r²SCAN relaxation in a fixed cell, 4 runs (spin-polarised, cell with vacuum): from 46 s (10 atoms, 81 k-points, 4 steps) to 7.4 min (50 atoms, 21 k-points, 7 steps) on 16 vCPUs (Intel Xeon), summing to 12 min.", "r²SCAN single point, 8 runs (spin-polarised): from 60 s (10 atoms, 1,248 k-points) to 5.7 min (50 atoms, 50 k-points, cell with vacuum) on 16 vCPUs (Intel Xeon), summing to 19 min.", "Together these used 9.0 vCPU-hours.", "These runs were for 4 cuts of its faces together."]}}